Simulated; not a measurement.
{"formula": "RaYbAgS3", "space_group": "C2/m", "property": "plasma frequency and Fermi velocity", "method": {"name": "r²SCAN", "program": "The DFT code and BoltzTraP2 26.3.1", "known_error": "In our tests on 28 metals, its plasma frequencies missed the measured ones by 13% in the median and were mostly too high, most of all in the magnets Fe and FeSn, at 1.7 and 2.6 times the measured."}, "notes": ["BoltzTraP2 interpolated the bands from 614 irreducible k-points. The sums over the Fermi surface are at 300 K, without spin–orbit coupling. The plasma frequency is Drude's, unscreened. All electrons are taken to have one mean free path λ, which isn't calculated. Correlations that make electrons heavier are left out.", "These are the figures of the magnetic order that is given, and can change much with that order.", "The remaining notes are on the crystal's structure and ground state.", "Nearly all the compounds of Ra from which the hull is built are copies of like elements' compounds, so a missing competing phase is likelier than usual.", "r²SCAN binds trivalent Yb too weakly, by about 0.6 eV for each Yb atom beyond its usual error, and divalent YbCl₂ by 0.4, in our tests against measurement. It also puts Yb's filled 4f levels too high, which narrows the gap of a compound of divalent Yb or closes it.", "r²SCAN can give a metal moments that are too large, or that the real one lacks, and can choose the wrong order."], "caution": "The crystal's structure or ground state is in some doubt; see the notes after the results.", "values": {"plasma_frequency_eV": 0.82, "rms_fermi_velocity_1e5_m_per_s": 0.87, "resistivity_times_mean_free_path_1e-16_ohm_m2": 75.9, "lowest_plasma_frequency_eV": 0.67, "highest_plasma_frequency_eV": 0.91, "resistivity_times_mean_free_path_along_best_axis_1e-16_ohm_m2": 60.3, "resistivity_times_mean_free_path_along_worst_axis_1e-16_ohm_m2": 116, "spin_polarisation_of_current_percent": -62}, "structure": {"cell": {"a": 17.377, "b": 4.119, "c": 8.708, "beta": 103.65}, "sites": [["Ag", "4i", 0.0066, 0, 0.7033], ["Ra", "4i", 0.3605, 0, 0.9316], ["Yb", "4i", 0.3363, 0, 0.4234], ["S", "2a", 0, 0, 0], ["S", "2d", 0, 0.5, 0.5], ["S", "4i", 0.1681, 0, 0.7889], ["S", "4i", 0.1718, 0, 0.3711]], "relaxed_in": "r²SCAN", "starting_structure": "a guess, made by putting other elements into another crystal's structure, with its cell estimated from like compounds, by learned potentials and a fit to DFT's volumes"}, "ground_state": {"method": "r²SCAN", "program": "dft", "energy_above_hull_meV_per_atom": 5, "magnetic_order": "ferromagnetic", "kind_of_order_is_decided_in_this_method": false}, "notes_on_the_results": {"notes": ["The plasma frequency is 0.91 eV along b, 0.86 at 17° from a and 0.67 at 17° from the normal to the ab plane, with a root mean square of 0.82.", "The resistivity times λ is 60.3 × 10⁻¹⁶ Ω m² at 6° from a, 69.9 along b and 116 at 6° from the normal to the ab plane, with a harmonic mean of 75.9.", "The mean plasma frequency is 0.35 eV for the majority spin and 0.74 eV for the minority spin, which add in squares. In these sums the two spins have 0.10 and 0.76 states per eV and atom, with root-mean-square velocities of 1.08 and 0.83 × 10⁵ m/s. With one relaxation time, the current's spin polarisation is 62%, in favour of the minority spin.", "The remaining notes are on the crystal's structure and ground state.", "The magnetic order is undecided, since the lowest states are too close to rank with confidence.", "With an open 4f shell on Yb, the crystal may really have a gap: in our tests r²SCAN left none in NaYbS₂, to which HSE06 gave 2.2 eV."]}, "run_times": {"this_property": ["r²SCAN single point with band energies, 6 runs (12 atoms, 288 k-points, spin-polarised): from 3.4 min (bands at 82 k-points) to 7.1 min (bands at 307 k-points) on 16 vCPUs (Intel Xeon), summing to 34 min.", "BoltzTraP2, band interpolation and Boltzmann transport, 3 runs (12 atoms, 9 bands): from 4 s (614 irreducible k-points) to 5 s (214 irreducible k-points) on 4 vCPUs, summing to 14 s.", "Together these used 9.0 vCPU-hours."]}}